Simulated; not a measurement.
{"formula": "YPd3As2", "space_group": "C2/m", "property": "electric field gradients and quadrupole couplings", "method": {"name": "r²SCAN", "program": "dft", "known_error": "In our tests on 74 crystals, 83 quadrupole couplings of various elements lay typically 10% from the measured ones, and within 25% four times in five, though small ones can be far off."}, "notes": ["The gradients are for atoms at rest. Vzz is the tensor's principal value of largest size. A coupling is the size of eQVzz/h, for the isotope's tabulated quadrupole moment Q (Stone, IAEA, INDC(NDS)-0833, 2021). A site's number counts its element's sites in the structure's order."], "caution": "Some of these results are doubtful; see the notes after them.", "structure": {"cell": {"a": 16.614, "b": 4.035, "c": 10, "beta": 107.58}, "sites": [["Y", "2a", 0, 0, 0], ["Y", "4i", 0.1523, 0, 0.6992], ["Pd", "2d", 0, 0.5, 0.5], ["Pd", "4i", 0.0423, 0, 0.3297], ["Pd", "4i", 0.2231, 0, 0.3881], ["Pd", "4i", 0.3195, 0, 0.0346], ["Pd", "4i", 0.3802, 0, 0.8044], ["As", "4i", 0.1994, 0, 0.1325], ["As", "4i", 0.3639, 0, 0.5454], ["As", "4i", 0.4593, 0, 0.211]], "relaxed_in": "r²SCAN", "starting_structure": "a calculated one from the Alexandria database"}, "values": {"sites": {"Y1": {"Vzz_1e21_V_per_m2": 6.11, "asymmetry": 0.54}, "Y2": {"Vzz_1e21_V_per_m2": 2.56, "asymmetry": 0.51}, "Pd1": {"Vzz_1e21_V_per_m2": null}, "Pd2": {"Vzz_1e21_V_per_m2": null}, "Pd3": {"Vzz_1e21_V_per_m2": null}, "Pd4": {"Vzz_1e21_V_per_m2": null}, "Pd5": {"Vzz_1e21_V_per_m2": null}, "As1": {"Vzz_1e21_V_per_m2": -3.03, "asymmetry": 0.04, "Vzz_axis": "at 36° to its shortest bond (to Pd)", "isotope": "75As", "quadrupole_coupling_size_MHz": 22.8, "highest_NQR_line_MHz": 11.4}, "As2": {"Vzz_1e21_V_per_m2": -3.72, "asymmetry": 0.2, "Vzz_axis": "at 61° to its shortest bond (to Pd)", "isotope": "75As", "quadrupole_coupling_size_MHz": 28.0, "highest_NQR_line_MHz": 14.1}, "As3": {"Vzz_1e21_V_per_m2": 8.32, "asymmetry": 0.28, "Vzz_axis": "at 18° to its shortest bond (to Pd)", "isotope": "75As", "quadrupole_coupling_size_MHz": 62.6, "highest_NQR_line_MHz": 31.7}}}, "ground_state": {"method": "r²SCAN", "program": "dft", "energy_above_hull_meV_per_atom": 9, "magnetic_order": "none"}, "notes_on_the_results": {"notes": ["In 10²¹ V/m², Vzz comes out as +5.71 (asymmetry 0.85) at Pd1, +3.87 (asymmetry 0.62) at Pd2, +1.26 (asymmetry 0.91) at Pd3, +1.57 (asymmetry 0.94) at Pd4 and −1.69 (asymmetry 0.48) at Pd5. That isn't given as a value, since it's what is left of large parts that cancel, on which our codes have disagreed.", "By Löwdin's projections, As1's p orbital along the axis of Vzz holds 1.28 electrons, and the two across it 1.24 each on average; As2's p orbital along the axis of Vzz holds 1.26 electrons, and the two across it 1.22 each on average; As3's p orbital along the axis of Vzz holds 1.18 electrons, and the two across it 1.31 each on average. These counts move charge from anions to cations, so they compare only between sites with like neighbours, and to about 0.03 electron. In our tests an imbalance of under 0.2 electron followed the gradient poorly.", "At Y1 and Y2, a coarser mesh of k-points may change the gradient by up to a quarter, or by 0.04 × 10²¹ V/m² where it is small.", "Where the asymmetry is near 1, Vzz's sign and axis say little."]}, "run_times": {"this_property": ["r²SCAN single point with electric field gradients, 2 runs (18 atoms): 17 s (288 k-points) and 38 s (756 k-points) on 16 vCPUs (AMD EPYC).", "r²SCAN single point (18 atoms, 288 k-points): 19 s on 16 vCPUs (AMD EPYC).", "Together these used 20 vCPU-minutes."]}}